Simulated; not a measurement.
{"material": "Pnma GeSe(100) on I4/mmm La₂O₂Te(101)", "family": "junctions of semiconductors and insulators", "design": {"substrate": "La2O2Te", "film": "GeSe", "fit": 1}, "method": "One abrupt interface between two stoichiometric slabs in vacuum, at 0 K, with the film strained to the substrate. Indices are on the axes of each space group's standard setting. Each crystal was relaxed beforehand in r²SCAN+rVV10 in VASP. The learned potential PET-MAD ranked its faces and endings, and with D3 chose the arrangement, and but for magnetic metals and some other magnets set the film's thinning and inner displacements and each slab's far face, which DFT holds as they are. r²SCAN+rVV10 in our DFT code (PAW, 480 eV, dipole correction) relaxed up to 6 Å on each side of the interface, and the same atoms of each slab alone, for up to three pairs of endings. The values are those of the pair with the highest work of separation less the cost of its two cuts, which is the potential's less what the bare slabs gain in DFT. Band edges are those of the unstrained bulk crystals in HSE06, plus any spin–orbit shift from r²SCAN in VASP, lined up by the atoms' potentials in each slab's middle, and followed to the interface along any field there.", "check_against_measurements": {"summary": "The valence offsets were compared with published measurements on 103 pairs, whatever face was measured, and the conduction offsets on 40, many of them derived from measured gaps. They were 0.91 and 0.93 eV off (root mean square). Half of the valence offsets were within 0.38 eV, but 19 missed by over 1 eV, and the worst by 3.9 eV. Sorted afterwards, those with a face that is said to be made neutral by a partly filled plane, or with a warning of a field, did no better than predicting no change, and those with a gap of over 6 eV were about 1.2 eV off. The work and the dipole are unchecked. About a fifth of the library was added after this comparison: most of its magnets, ordered alloys and semimetals, every crystal of over 24 atoms, and those with Pr, Nd or a noble gas.", "properties": {"valence offset": {"bar": "missed, with a mean error in a change of 0.92 eV, against a bar of 0.35 and 1.76 for predicting no change", "least_change_taken_as_resolved": "0.95 eV"}, "conduction offset": {"bar": "missed, with a mean error in a change of 0.70 eV, against a bar of 0.35 and 1.42 for predicting no change", "least_change_taken_as_resolved": "0.95 eV"}}}, "known_limit": "Our DFT code often warns that a k-mesh, which is shifted off Γ, lacks the crystal's symmetry. For 107 bulk crystals with that warning, the HSE06 gaps were within 0.1 eV of VASP's. Its effect on the slabs is untested.", "warnings": ["Nothing tests how far the two crystals would react in time, or whether this interface could be grown. Other faces, endings or oxygen contents can give very different values."], "caution": "Some of these results are doubtful; see the notes after them.", "substrate": {"formula": "La2O2Te", "space_group": "I4/mmm", "lattice_lengths_A": [4.113, 4.113, 13.07], "face": "(101)", "cells_in_the_ending": 1, "outer_planes_before_relaxing": "La, O at 0.4 Å, Te at 1.3 Å, O at 2.3 Å", "on_the_relaxed_bare_face": "each element's outermost atom lies at a depth of 0.0 Å for La, 0.1 Å for O and 1.1 Å for Te", "hse06_gap_eV": 2.62, "r2scan_rvv10_gap_without_spin_orbit_coupling_eV": 2.46, "spin_orbit_coupling_included": true, "bare_ionisation_energy_eV": 2.98, "bare_electron_affinity_eV": 0.37}, "film": {"formula": "GeSe", "space_group": "Pnma", "lattice_lengths_A": [10.904, 3.785, 4.571], "face": "(100)", "cells_in_the_ending": 1, "outer_planes_before_relaxing": "GeSe, GeSe at 2.6 Å", "on_the_relaxed_bare_face": "each element's outermost atom lies at a depth of 0.0 Å for Ge and 0.2 Å for Se", "note": "The lattice lengths are the unstrained crystal's, and the bare levels the strained film's.", "hse06_gap_eV": 1.33, "r2scan_rvv10_gap_without_spin_orbit_coupling_eV": 1.04, "spin_orbit_coupling_included": true, "bare_ionisation_energy_eV": 5.05, "bare_electron_affinity_eV": 3.72}, "fit": "6 cells of GeSe(100) on 4 of La₂O₂Te(101), with [021] along [13-1], in 112.7 Å² and 220 atoms; the film is strained by +4.4% and +4.0% in the plane and −2.4% along its normal", "values": {"valence_offset_eV": -0.95, "conduction_offset_eV": -2.23, "work_of_separation_J_per_m2": 0.48, "shortest_distance_across_A": 2.99, "interface_dipole_eV": 1.12, "alignment": "staggered (type II), with the lower conduction edge in GeSe and the higher valence edge in La₂O₂Te"}, "standard_errors": {}, "definitions": {"valence_offset_eV": "The film's valence edge less the substrate's.", "conduction_offset_eV": "The film's conduction edge less the substrate's.", "work_of_separation_J_per_m2": "The energy to part the interface into two relaxed slabs, with the film still strained.", "shortest_distance_across_A": "The shortest distance between an atom of the substrate and one of the film.", "interface_dipole_eV": "How far joining raises the film's levels against the substrate's, from where a common vacuum level puts them."}, "search": ["the learned potential PET-MAD, with D3's dispersion, relaxed 32 placings, and has a work of separation of 0.57 J/m² for this one", "La₂O₂Te ends, before relaxing and in one cell of its face, in La, O at 0.4 Å, Te at 1.3 Å, O at 2.3 Å", "GeSe ends, before relaxing and in one cell of its face, in GeSe, GeSe at 2.6 Å"], "other_endings": [], "bonding": "shortest distance across 2.99 Å (Ge–O, the film's atom first); contacts within 1.17 times their covalent radii and 0.7 Å of both atoms' shortest: Se–La 3.5 per nm² at 3.15–3.44 Å, Ge–La 4.4 per nm² at 3.41–3.70 Å", "structure": {"cell_A": [[-6.17, 6.851, 0.0], [-10.283, -6.851, 0.0], [0.0, 0.0, 60.48]], "symbols": "La O Te O La La O Te O La La O Te O La La O Te O La La O Te O La La O Te O La La O Te O La La O Te O La La O Te O La La O Te O La La O Te O La La O Te O La La O Te O La La O Te O La La O Te O La La O Te O La La O Te O La La O Te O La La O Te O La La O Te O La Ge Se Se Ge Ge Se Se Ge Ge Se Se Ge Ge Se Se Ge Ge Se Se Ge Ge Se Se Ge Ge Se Se Ge Ge Se Se Ge Ge Se Se Ge Ge Se Se Ge Ge Se Se Ge Ge Se Se Ge Ge Se Se Ge Ge Se Se Ge Ge Se Se Ge Ge Se Se Ge Ge Se Se Ge Ge Se Se Ge Ge Se Se Ge Ge Se Se Ge Ge Se Se Ge Ge Se Se Ge Ge Se Se Ge Ge Se Se Ge Ge Se Se Ge Ge Se Se Ge Ge Se Se Ge Ge Se Se Ge Ge Se Se Ge Ge Se Se Ge", "substrate_atoms": 100, "positions_from_the_learned_potential_A": [[-12.34, 0.4, 7.85], [-10.28, 1.4, 7.99], [-6.17, -2.04, 8.91], [-12.34, 1.13, 9.95], [-10.28, 2.3, 10.2], [-4.11, -0.61, 11.59], [-10.28, 0.58, 11.89], [-6.17, -3.15, 12.86], [-4.11, -0.03, 13.84], [-10.28, 1.11, 14.2], [-4.11, -1.79, 15.44], [-6.17, -0.65, 15.8], [-12.34, 2.47, 16.78], [-4.11, -1.26, 17.76], [-6.17, -0.12, 18.12], [-10.28, 3.83, 19.37], [-6.17, -1.88, 19.73], [-12.34, 1.23, 20.71], [-4.12, -2.5, 21.67], [-6.17, -1.33, 22.01], [-10.3, 2.64, 23.4], [-6.18, -3.03, 23.63], [-12.39, 0.12, 24.61], [-10.29, 3.48, 25.56], [-6.15, -2.29, 25.81], [-8.23, 0.4, 7.85], [-6.17, 1.4, 7.99], [-8.23, 4.81, 8.91], [-8.23, 1.13, 9.95], [-6.17, 2.3, 10.2], [-6.17, 6.24, 11.59], [-6.17, 0.58, 11.89], [-8.23, 3.7, 12.86], [-6.17, 6.82, 13.84], [-6.17, 1.11, 14.2], [-6.17, 5.06, 15.44], [-2.06, -0.65, 15.8], [-8.23, 2.47, 16.78], [-6.17, 5.59, 17.76], [-2.06, -0.12, 18.12], [-6.17, 3.83, 19.37], [-8.23, 4.97, 19.73], [-8.23, 1.23, 20.71], [-6.17, 4.35, 21.66], [-2.05, -1.34, 22.03], [-6.16, 2.61, 23.36], [-8.23, 3.77, 23.62], [-8.23, 0.15, 24.63], [-6.15, 3.43, 25.5], [-8.2, 4.38, 25.83], [-4.11, 0.4, 7.85], [-2.06, 1.4, 7.99], [-14.39, -2.04, 8.91], [-4.11, 1.13, 9.95], [-12.34, -4.55, 10.2], [-12.34, -0.61, 11.59], [-2.06, 0.58, 11.89], [-4.11, 3.7, 12.86], [-12.34, -0.03, 13.84], [-2.06, 1.11, 14.2], [-12.34, -1.79, 15.44], [-14.4, -0.65, 15.8], [-4.11, 2.47, 16.78], [-12.34, -1.26, 17.76], [-14.4, -0.12, 18.12], [-12.34, -3.02, 19.37], [-14.4, -1.88, 19.73], [-4.11, 1.23, 20.71], [-12.33, -2.49, 21.66], [-14.39, -1.33, 22.01], [-12.31, -4.21, 23.41], [-4.09, 3.78, 23.59], [-4.07, 0.08, 24.64], [-12.31, -3.29, 25.54], [-4.13, 4.47, 25.78], [-10.28, -6.45, 7.85], [-8.23, -5.45, 7.99], [-10.28, -2.04, 8.91], [-10.28, -5.72, 9.95], [-8.23, -4.55, 10.2], [-8.23, -0.61, 11.59], [-14.4, 0.58, 11.89], [-10.28, -3.15, 12.86], [-8.23, -0.03, 13.84], [-14.4, 1.11, 14.2], [-8.23, -1.79, 15.44], [-10.28, -0.65, 15.8], [-10.28, -4.38, 16.78], [-8.23, -1.26, 17.76], [-10.28, -0.12, 18.12], [-8.23, -3.02, 19.37], [-10.28, -1.88, 19.73], [-10.28, -5.62, 20.71], [-8.22, -2.49, 21.67], [-10.28, -1.32, 21.99], [-8.23, -4.19, 23.44], [-10.27, -3.03, 23.6], [-10.28, -6.8, 24.63], [-8.23, -3.27, 25.59], [-10.28, -2.21, 25.75], [-8.31, 2.97, 52.63], [-5.93, 4.01, 52.38], [-8.5, 2.31, 50.21], [-7.1, 0.14, 49.95], [-7.98, 4.14, 47.26], [-6.57, 1.98, 46.95], [-9.14, 0.26, 44.82], [-6.78, 1.28, 44.51], [-8.31, 3.01, 41.94], [-5.95, 4.03, 41.63], [-8.52, 2.32, 39.49], [-7.11, 0.15, 39.19], [-7.98, 4.14, 36.62], [-6.57, 1.98, 36.31], [-9.14, 0.26, 34.18], [-6.78, 1.28, 33.87], [-8.39, 3.0, 31.13], [-6.02, 4.05, 30.99], [-8.5, 2.3, 28.6], [-7.04, 0.2, 28.4], [-13.45, -0.46, 52.63], [-11.07, 0.58, 52.38], [-13.64, -1.12, 50.21], [-12.24, -3.29, 49.95], [-13.12, 0.71, 47.26], [-11.71, -1.45, 46.95], [-4.0, 3.69, 44.82], [-11.92, -2.14, 44.51], [-13.45, -0.42, 41.94], [-11.09, 0.61, 41.63], [-13.66, -1.11, 39.49], [-12.25, -3.27, 39.19], [-13.12, 0.71, 36.62], [-11.71, -1.45, 36.31], [-4.0, 3.69, 34.18], [-11.92, -2.14, 33.87], [-13.41, -0.37, 31.3], [-11.04, 0.62, 30.83], [-13.71, -1.16, 28.82], [-12.35, -3.51, 28.68], [-5.91, -2.74, 52.63], [-3.53, -1.7, 52.38], [-6.1, -3.4, 50.21], [-10.87, 1.28, 49.95], [-5.58, -1.57, 47.26], [-10.34, 3.12, 46.95], [-12.91, 1.4, 44.82], [-10.55, 2.42, 44.51], [-5.91, -2.7, 41.94], [-3.55, -1.68, 41.63], [-6.12, -3.39, 39.49], [-10.88, 1.29, 39.19], [-5.58, -1.57, 36.62], [-10.34, 3.12, 36.31], [-12.91, 1.4, 34.18], [-10.55, 2.42, 33.87], [-5.93, -2.66, 31.2], [-3.58, -1.65, 30.88], [-6.14, -3.57, 28.72], [-10.86, 1.17, 28.35], [-0.77, 0.69, 52.63], [-8.67, -5.13, 52.38], [-0.96, 0.02, 50.21], [-5.73, 4.7, 49.95], [-10.72, -5.0, 47.26], [-15.48, -0.31, 46.95], [-7.77, 4.83, 44.82], [-5.41, 5.85, 44.51], [-0.77, 0.72, 41.94], [-8.69, -5.1, 41.63], [-0.98, 0.03, 39.49], [-5.74, 4.72, 39.19], [-10.72, -5.0, 36.62], [-15.48, -0.31, 36.31], [-7.77, 4.83, 34.18], [-5.41, 5.85, 33.87], [-0.76, 0.74, 31.39], [-8.66, -5.13, 30.96], [-1.01, 0.16, 28.87], [-5.84, 4.81, 28.67], [-9.68, -1.6, 52.63], [-7.3, -0.56, 52.38], [-9.87, -2.26, 50.21], [-8.47, -4.43, 49.95], [-9.35, -0.43, 47.26], [-7.94, -2.59, 46.95], [-10.51, -4.3, 44.82], [-8.15, -3.28, 44.51], [-9.68, -1.56, 41.94], [-7.32, -0.54, 41.63], [-9.89, -2.25, 39.49], [-8.48, -4.42, 39.19], [-9.35, -0.43, 36.62], [-7.94, -2.59, 36.31], [-10.51, -4.3, 34.18], [-8.15, -3.28, 33.87], [-9.65, -1.48, 31.3], [-7.3, -0.5, 30.83], [-9.94, -2.47, 28.86], [-8.53, -4.65, 28.47], [-4.54, 1.83, 52.63], [-12.44, -3.98, 52.38], [-4.73, 1.17, 50.21], [-3.33, -1.0, 49.95], [-4.21, 3.0, 47.26], [-2.8, 0.84, 46.95], [-5.37, -0.88, 44.82], [-3.01, 0.14, 44.51], [-4.54, 1.87, 41.94], [-12.46, -3.96, 41.63], [-4.75, 1.18, 39.49], [-3.34, -0.99, 39.19], [-4.21, 3.0, 36.62], [-2.8, 0.84, 36.31], [-5.37, -0.88, 34.18], [-3.01, 0.14, 33.87], [-4.6, 1.86, 31.27], [-12.51, -3.97, 31.11], [-4.72, 1.31, 28.74], [-3.35, -0.82, 28.52]], "relaxed_positions_A": [[-12.34, 0.4, 7.85], [-10.28, 1.4, 7.99], [-6.17, -2.04, 8.91], [-12.34, 1.13, 9.95], [-10.28, 2.3, 10.2], [-4.11, -0.61, 11.59], [-10.28, 0.58, 11.89], [-6.17, -3.15, 12.86], [-4.11, -0.03, 13.84], [-10.28, 1.11, 14.2], [-4.11, -1.79, 15.44], [-6.17, -0.65, 15.8], [-12.34, 2.47, 16.78], [-4.11, -1.26, 17.76], [-6.17, -0.12, 18.12], [-10.28, 3.83, 19.37], [-6.17, -1.88, 19.73], [-12.34, 1.23, 20.71], [-4.12, -2.5, 21.69], [-6.17, -1.32, 22.01], [-10.3, 2.63, 23.39], [-6.18, -3.04, 23.65], [-12.36, 0.13, 24.65], [-10.3, 3.45, 25.61], [-6.14, -2.3, 25.8], [-8.23, 0.4, 7.85], [-6.17, 1.4, 7.99], [-8.23, 4.81, 8.91], [-8.23, 1.13, 9.95], [-6.17, 2.3, 10.2], [-6.17, 6.24, 11.59], [-6.17, 0.58, 11.89], [-8.23, 3.7, 12.86], [-6.17, 6.82, 13.84], [-6.17, 1.11, 14.2], [-6.17, 5.06, 15.44], [-2.06, -0.65, 15.8], [-8.23, 2.47, 16.78], [-6.17, 5.59, 17.76], [-2.06, -0.12, 18.12], [-6.17, 3.83, 19.37], [-8.23, 4.97, 19.73], [-8.23, 1.23, 20.71], [-6.17, 4.35, 21.68], [-2.05, -1.34, 22.03], [-6.15, 2.6, 23.35], [-8.23, 3.76, 23.63], [-8.21, 0.16, 24.7], [-6.14, 3.4, 25.53], [-8.2, 4.37, 25.82], [-4.11, 0.4, 7.85], [-2.06, 1.4, 7.99], [-14.39, -2.04, 8.91], [-4.11, 1.13, 9.95], [-12.34, -4.55, 10.2], [-12.34, -0.61, 11.59], [-2.06, 0.58, 11.89], [-4.11, 3.7, 12.86], [-12.34, -0.03, 13.84], [-2.06, 1.11, 14.2], [-12.34, -1.79, 15.44], [-14.4, -0.65, 15.8], [-4.11, 2.47, 16.78], [-12.34, -1.26, 17.76], [-14.4, -0.12, 18.12], [-12.34, -3.02, 19.37], [-14.4, -1.88, 19.73], [-4.11, 1.23, 20.71], [-12.32, -2.49, 21.68], [-14.39, -1.32, 22.01], [-12.3, -4.22, 23.4], [-4.08, 3.77, 23.61], [-4.06, 0.09, 24.7], [-12.3, -3.31, 25.61], [-4.12, 4.45, 25.76], [-10.28, -6.45, 7.85], [-8.23, -5.45, 7.99], [-10.28, -2.04, 8.91], [-10.28, -5.72, 9.95], [-8.23, -4.55, 10.2], [-8.23, -0.61, 11.59], [-14.4, 0.58, 11.89], [-10.28, -3.15, 12.86], [-8.23, -0.03, 13.84], [-14.4, 1.11, 14.2], [-8.23, -1.79, 15.44], [-10.28, -0.65, 15.8], [-10.28, -4.38, 16.78], [-8.23, -1.26, 17.76], [-10.28, -0.12, 18.12], [-8.23, -3.02, 19.37], [-10.28, -1.88, 19.73], [-10.28, -5.62, 20.71], [-8.22, -2.49, 21.69], [-10.28, -1.31, 21.99], [-8.22, -4.21, 23.43], [-10.26, -3.04, 23.62], [-10.27, -6.8, 24.67], [-8.23, -3.3, 25.67], [-10.28, -2.22, 25.74], [-8.35, 2.97, 52.55], [-5.98, 4.0, 52.3], [-8.55, 2.3, 50.13], [-7.14, 0.13, 49.87], [-8.02, 4.13, 47.19], [-6.61, 1.97, 46.88], [-9.19, 0.26, 44.74], [-6.82, 1.28, 44.43], [-8.35, 3.0, 41.87], [-5.99, 4.03, 41.56], [-8.56, 2.31, 39.42], [-7.15, 0.15, 39.11], [-8.02, 4.13, 36.55], [-6.61, 1.97, 36.24], [-9.19, 0.26, 34.1], [-6.82, 1.28, 33.79], [-8.42, 3.01, 31.08], [-6.05, 4.07, 31.0], [-8.5, 2.34, 28.57], [-7.08, 0.24, 28.32], [-13.49, -0.46, 52.55], [-11.12, 0.58, 52.3], [-13.69, -1.12, 50.13], [-12.29, -3.29, 49.87], [-13.16, 0.71, 47.19], [-11.75, -1.45, 46.88], [-4.04, 3.68, 44.74], [-11.96, -2.15, 44.43], [-13.5, -0.42, 41.87], [-11.13, 0.6, 41.56], [-13.7, -1.11, 39.42], [-12.3, -3.28, 39.11], [-13.16, 0.71, 36.55], [-11.75, -1.45, 36.24], [-4.04, 3.68, 34.1], [-11.96, -2.15, 33.79], [-13.43, -0.39, 31.25], [-11.07, 0.6, 30.8], [-13.73, -1.18, 28.79], [-12.35, -3.51, 28.64], [-5.95, -2.74, 52.55], [-3.58, -1.71, 52.3], [-6.15, -3.41, 50.13], [-10.91, 1.27, 49.87], [-5.62, -1.58, 47.19], [-10.38, 3.11, 46.88], [-12.96, 1.4, 44.74], [-10.59, 2.42, 44.43], [-5.96, -2.71, 41.87], [-3.59, -1.68, 41.56], [-6.16, -3.4, 39.42], [-10.92, 1.29, 39.11], [-5.62, -1.58, 36.55], [-10.38, 3.11, 36.24], [-12.96, 1.4, 34.1], [-10.59, 2.42, 33.79], [-5.97, -2.67, 31.18], [-3.62, -1.65, 30.86], [-6.17, -3.56, 28.73], [-10.88, 1.21, 28.27], [-0.81, 0.68, 52.55], [-8.72, -5.13, 52.3], [-1.01, 0.02, 50.13], [-5.77, 4.7, 49.87], [-10.76, -5.0, 47.19], [-15.52, -0.31, 46.88], [-7.81, 4.82, 44.74], [-5.45, 5.84, 44.43], [-0.81, 0.72, 41.87], [-8.73, -5.11, 41.56], [-1.02, 0.03, 39.42], [-5.78, 4.71, 39.11], [-10.76, -5.0, 36.55], [-15.52, -0.31, 36.24], [-7.81, 4.82, 34.1], [-5.45, 5.84, 33.79], [-0.78, 0.75, 31.32], [-8.69, -5.14, 30.91], [-1.04, 0.2, 28.81], [-5.88, 4.84, 28.65], [-9.72, -1.6, 52.55], [-7.35, -0.56, 52.3], [-9.92, -2.27, 50.13], [-8.52, -4.44, 49.87], [-9.39, -0.43, 47.19], [-7.98, -2.6, 46.88], [-10.56, -4.31, 44.74], [-8.19, -3.29, 44.43], [-9.73, -1.57, 41.87], [-7.36, -0.54, 41.56], [-9.93, -2.26, 39.42], [-8.53, -4.42, 39.11], [-9.39, -0.43, 36.55], [-7.98, -2.6, 36.24], [-10.56, -4.31, 34.1], [-8.19, -3.29, 33.79], [-9.67, -1.5, 31.28], [-7.33, -0.51, 30.81], [-9.97, -2.46, 28.87], [-8.53, -4.61, 28.35], [-4.58, 1.82, 52.55], [-12.49, -3.99, 52.3], [-4.78, 1.16, 50.13], [-3.37, -1.01, 49.87], [-4.25, 2.99, 47.19], [-2.84, 0.83, 46.88], [-5.41, -0.88, 44.74], [-3.05, 0.14, 44.43], [-4.58, 1.86, 41.87], [-12.5, -3.97, 41.56], [-4.79, 1.17, 39.42], [-3.38, -1.0, 39.11], [-4.25, 2.99, 36.55], [-2.84, 0.83, 36.24], [-5.41, -0.88, 34.1], [-3.05, 0.14, 33.79], [-4.62, 1.87, 31.21], [-12.53, -3.95, 31.1], [-4.74, 1.37, 28.68], [-3.41, -0.77, 28.45]], "largest_force_eV_per_A": 0.044}, "notes_on_the_results": {"warnings": ["The calculated cell of GeSe differs in shape from its measured one by over 5%, so the fit and the strains may not be the real crystal's."]}, "run_times": ["structure search with the learned potential PET-MAD and D3 (220 atoms): 355 s on 16 vCPUs (AMD EPYC).", "r²SCAN+rVV10 potentials and edges of a bulk crystal in our DFT code, 2 runs (5 to 8 atoms): 6 to 7 s each on 16 vCPUs (AMD EPYC).", "HSE06 band edges of a bulk crystal in our DFT code, 2 runs (5 to 8 atoms): 10 to 17 s each on 16 vCPUs (AMD EPYC, Intel Xeon).", "r²SCAN+rVV10 relaxation of a slab in our DFT code, 3 runs (100 to 220 atoms): 57 to 1,142 s each on 16 vCPUs (AMD EPYC).", "r²SCAN+rVV10 single point of a slab in our DFT code, 3 runs (100 to 220 atoms): 22 to 401 s each on 16 vCPUs (AMD EPYC)."]}